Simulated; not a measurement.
{"formula": "Sc3NiCu2Al3", "space_group": "P-62m", "property": "Bader charges", "method": {"name": "r²SCAN, with Bader's analysis of the density", "program": "our DFT code", "known_error": "In our tests on over 100 crystals, our DFT code's and VASP's mean charges of an element differed by 0.01 e in the median, and by about 0.3 e at most, in perchlorates, where our DFT code's match a calculation with all the electrons."}, "notes": ["A Bader charge is not an oxidation state: in a salt it's usually smaller, and in an alloy it also counts how the atoms share the space.", "Our own script averages the atoms' charges, and gives any maximum of the density on a bond between two like atoms of a non-metal or metalloid to those atoms.", "Electrons between the atoms, as in an electride, count as an atom's unless the density has a maximum there."], "structure": {"cell": {"a": 6.943, "c": 3.498}, "sites": [["Sc", "3f", 0.4089, 0, 0], ["Ni", "1a", 0, 0, 0], ["Cu", "2d", "1/3", "2/3", 0.5], ["Al", "3g", 0.7531, 0, 0.5]], "relaxed_in": "r²SCAN", "starting_structure": "a calculated one from the Open Quantum Materials Database"}, "values": {"mean_charges_e": {"Sc": 1.53, "Ni": -2.98, "Cu": -1.91, "Al": 0.73}, "mean_basin_volumes_Å3": {"Sc": 11.3, "Ni": 25.7, "Cu": 23.4, "Al": 13.3}}, "ground_state": {"method": "r²SCAN", "program": "our DFT code", "energy_above_hull_meV_per_atom": 0, "magnetic_order": "none"}, "run_times": {"this_property": ["Our DFT code, r²SCAN single point with Bader charges (9 atoms, 686 k-points): 37 s on 4 vCPUs (AMD EPYC)."]}}